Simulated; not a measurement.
{"series": "elimination from an adsorbed fragment, as the face changes (reaction: SnH₃* → SnH* + H₂(g); crystal: Si; cover of the other sites: H)", "what_changes": "the face", "about": "These values are gathered from the members' own records, and the series may have further members that aren't given here. A pair of members is compared in the methods that have both. The methods disagree on it if two put it in opposite orders, each by more than any stated margin, and it's otherwise too close to tell if one is within that margin. Signs are counted likewise. A percentage is null where the mean size is within the margin. Agreement between methods doesn't show that they're right.", "quantities": [{"quantity": "the barrier from the lowest earlier minimum on the surface to the saddle, in eV", "methods_and_checks": ["Plane-wave PAW DFT on slabs in the DFT code, with no zero-point terms. A learned potential proposed the structures, r²SCAN+rVV10 converged them, and any other method is a single point on those. This sort of step hasn't been checked against measurements. Where 17 of our saddles' energies from the gas were set against experiments, mostly for small molecules on silicon and metals, r²SCAN+rVV10 was off by 0.38 eV on average (70% of their mean size), and too low in 16. On the same structures the error was 0.30 eV (55%) in rev-vdW-DF2, 0.28 eV (51%) in RPBE. RPBE has no dispersion term, so can put a state that dispersion binds, as it does a large adsorbed molecule, far too high. The methods' agreement is therefore also counted without it. A value “on a cluster” is a hybrid's on the slab, corrected to the named method on a cluster that is cut from it, and so isn't independent of that hybrid's."], "members": [{"member": "(001)-2×1, at the two atoms of one dimer (Si–SnH₃ and Si–H)", "note": "Its own record lists a doubt.", "r²SCAN+rVV10": 1.33, "CCSD(T) on a cluster": 1.49, "HSE06-D3(BJ)": 1.42, "rev-vdW-DF2": 1.16, "RPBE": 1.22, "ωB97M-V": 1.56}, {"member": "(110), at two bonded surface atoms (Si–SnH₃ and Si–H)", "note": "Its own record lists a doubt.", "r²SCAN+rVV10": 1.36, "CCSD(T) on a cluster": 1.52, "HSE06-D3(BJ)": 1.41, "rev-vdW-DF2": 1.17, "RPBE": 1.22, "ωB97M-V": 1.59}], "agreement": {"margin": 0.03, "all methods but CCSD(T) on a cluster and RPBE": {"on_each_member's_sign": {"agree": 2, "disagree": 0}, "on_each_pair's_order": {"agree": 0, "disagree": 0, "too_close_to_tell": 1}}, "all methods": {"on_each_member's_sign": {"agree": 2, "disagree": 0}, "on_each_pair's_order": {"agree": 0, "disagree": 0, "too_close_to_tell": 1}}, "HSE06-D3(BJ) against r²SCAN+rVV10": {"on_each_member's_sign": {"agree": 2, "disagree": 0}, "on_each_pair's_order": {"agree": 0, "disagree": 0, "too_close_to_tell": 1}, "mean_difference": 0.07, "mean_absolute_difference_as_percent_of_the_mean_size": 5.2, "mean_absolute_difference_in_changes_between_members_as_percent_of_their_mean_size": 133.3}, "rev-vdW-DF2 against r²SCAN+rVV10": {"on_each_member's_sign": {"agree": 2, "disagree": 0}, "on_each_pair's_order": {"agree": 0, "disagree": 0, "too_close_to_tell": 1}, "mean_difference": -0.18, "mean_absolute_difference_as_percent_of_the_mean_size": 13.4, "mean_absolute_difference_in_changes_between_members_as_percent_of_their_mean_size": 66.7}, "ωB97M-V against r²SCAN+rVV10": {"on_each_member's_sign": {"agree": 2, "disagree": 0}, "on_each_pair's_order": {"agree": 0, "disagree": 0, "too_close_to_tell": 1}, "mean_difference": 0.23, "mean_absolute_difference_as_percent_of_the_mean_size": 17.1, "mean_absolute_difference_in_changes_between_members_as_percent_of_their_mean_size": 0.0}, "CCSD(T) on a cluster against r²SCAN+rVV10": {"on_each_member's_sign": {"agree": 2, "disagree": 0}, "on_each_pair's_order": {"agree": 0, "disagree": 0, "too_close_to_tell": 1}, "mean_difference": 0.16, "mean_absolute_difference_as_percent_of_the_mean_size": 11.9, "mean_absolute_difference_in_changes_between_members_as_percent_of_their_mean_size": 0.0}, "RPBE against r²SCAN+rVV10": {"on_each_member's_sign": {"agree": 2, "disagree": 0}, "on_each_pair's_order": {"agree": 0, "disagree": 0, "too_close_to_tell": 1}, "mean_difference": -0.125, "mean_absolute_difference_as_percent_of_the_mean_size": 9.3, "mean_absolute_difference_in_changes_between_members_as_percent_of_their_mean_size": 100.0}}}, {"quantity": "the largest rise on the whole way from the reactants to the products, any desorption included, in eV", "methods_and_checks": ["Plane-wave PAW DFT on slabs in the DFT code, with no zero-point terms. A learned potential proposed the structures, r²SCAN+rVV10 converged them, and any other method is a single point on those. This sort of step hasn't been checked against measurements. Where 17 of our saddles' energies from the gas were set against experiments, mostly for small molecules on silicon and metals, r²SCAN+rVV10 was off by 0.38 eV on average (70% of their mean size), and too low in 16. On the same structures the error was 0.30 eV (55%) in rev-vdW-DF2, 0.28 eV (51%) in RPBE. RPBE has no dispersion term, so can put a state that dispersion binds, as it does a large adsorbed molecule, far too high. The methods' agreement is therefore also counted without it. A value “on a cluster” is a hybrid's on the slab, corrected to the named method on a cluster that is cut from it, and so isn't independent of that hybrid's."], "members": [{"member": "(001)-2×1, at the two atoms of one dimer (Si–SnH₃ and Si–H)", "note": "Its own record lists a doubt.", "r²SCAN+rVV10": 1.33, "CCSD(T) on a cluster": 1.49, "HSE06-D3(BJ)": 1.42, "rev-vdW-DF2": 1.16, "RPBE": 1.22, "ωB97M-V": 1.56}, {"member": "(110), at two bonded surface atoms (Si–SnH₃ and Si–H)", "note": "Its own record lists a doubt.", "r²SCAN+rVV10": 1.36, "CCSD(T) on a cluster": 1.52, "HSE06-D3(BJ)": 1.41, "rev-vdW-DF2": 1.17, "RPBE": 1.22, "ωB97M-V": 1.59}], "agreement": {"margin": 0.03, "all methods but CCSD(T) on a cluster and RPBE": {"on_each_member's_sign": {"agree": 2, "disagree": 0}, "on_each_pair's_order": {"agree": 0, "disagree": 0, "too_close_to_tell": 1}}, "all methods": {"on_each_member's_sign": {"agree": 2, "disagree": 0}, "on_each_pair's_order": {"agree": 0, "disagree": 0, "too_close_to_tell": 1}}, "HSE06-D3(BJ) against r²SCAN+rVV10": {"on_each_member's_sign": {"agree": 2, "disagree": 0}, "on_each_pair's_order": {"agree": 0, "disagree": 0, "too_close_to_tell": 1}, "mean_difference": 0.07, "mean_absolute_difference_as_percent_of_the_mean_size": 5.2, "mean_absolute_difference_in_changes_between_members_as_percent_of_their_mean_size": 133.3}, "rev-vdW-DF2 against r²SCAN+rVV10": {"on_each_member's_sign": {"agree": 2, "disagree": 0}, "on_each_pair's_order": {"agree": 0, "disagree": 0, "too_close_to_tell": 1}, "mean_difference": -0.18, "mean_absolute_difference_as_percent_of_the_mean_size": 13.4, "mean_absolute_difference_in_changes_between_members_as_percent_of_their_mean_size": 66.7}, "ωB97M-V against r²SCAN+rVV10": {"on_each_member's_sign": {"agree": 2, "disagree": 0}, "on_each_pair's_order": {"agree": 0, "disagree": 0, "too_close_to_tell": 1}, "mean_difference": 0.23, "mean_absolute_difference_as_percent_of_the_mean_size": 17.1, "mean_absolute_difference_in_changes_between_members_as_percent_of_their_mean_size": 0.0}, "CCSD(T) on a cluster against r²SCAN+rVV10": {"on_each_member's_sign": {"agree": 2, "disagree": 0}, "on_each_pair's_order": {"agree": 0, "disagree": 0, "too_close_to_tell": 1}, "mean_difference": 0.16, "mean_absolute_difference_as_percent_of_the_mean_size": 11.9, "mean_absolute_difference_in_changes_between_members_as_percent_of_their_mean_size": 0.0}, "RPBE against r²SCAN+rVV10": {"on_each_member's_sign": {"agree": 2, "disagree": 0}, "on_each_pair's_order": {"agree": 0, "disagree": 0, "too_close_to_tell": 1}, "mean_difference": -0.125, "mean_absolute_difference_as_percent_of_the_mean_size": 9.3, "mean_absolute_difference_in_changes_between_members_as_percent_of_their_mean_size": 100.0}}}, {"quantity": "the reaction energy, in eV", "methods_and_checks": ["Plane-wave PAW DFT on slabs in the DFT code, with no zero-point terms. A learned potential proposed the structures, r²SCAN+rVV10 converged them, and any other method is a single point on those. This sort of step hasn't been checked against measurements. Where 17 of our saddles' energies from the gas were set against experiments, mostly for small molecules on silicon and metals, r²SCAN+rVV10 was off by 0.38 eV on average (70% of their mean size), and too low in 16. On the same structures the error was 0.30 eV (55%) in rev-vdW-DF2, 0.28 eV (51%) in RPBE. RPBE has no dispersion term, so can put a state that dispersion binds, as it does a large adsorbed molecule, far too high. The methods' agreement is therefore also counted without it. A value “on a cluster” is a hybrid's on the slab, corrected to the named method on a cluster that is cut from it, and so isn't independent of that hybrid's."], "members": [{"member": "(001)-2×1, at the two atoms of one dimer (Si–SnH₃ and Si–H)", "note": "Its own record lists a doubt.", "r²SCAN+rVV10": 0.65, "CCSD(T) on a cluster": 0.63, "HSE06-D3(BJ)": 0.7, "rev-vdW-DF2": 0.45, "RPBE": 0.42, "ωB97M-V": 0.74}, {"member": "(110), at two bonded surface atoms (Si–SnH₃ and Si–H)", "note": "Its own record lists a doubt.", "r²SCAN+rVV10": 0.58, "CCSD(T) on a cluster": 0.58, "HSE06-D3(BJ)": 0.55, "rev-vdW-DF2": 0.34, "RPBE": 0.28, "ωB97M-V": 0.69}], "agreement": {"margin": 0.03, "all methods but CCSD(T) on a cluster and RPBE": {"on_each_member's_sign": {"agree": 2, "disagree": 0}, "on_each_pair's_order": {"agree": 1, "disagree": 0}}, "all methods": {"on_each_member's_sign": {"agree": 2, "disagree": 0}, "on_each_pair's_order": {"agree": 1, "disagree": 0}}, "HSE06-D3(BJ) against r²SCAN+rVV10": {"on_each_member's_sign": {"agree": 2, "disagree": 0}, "on_each_pair's_order": {"agree": 1, "disagree": 0}, "mean_difference": 0.01, "mean_absolute_difference_as_percent_of_the_mean_size": 6.5, "mean_absolute_difference_in_changes_between_members_as_percent_of_their_mean_size": 114.3}, "rev-vdW-DF2 against r²SCAN+rVV10": {"on_each_member's_sign": {"agree": 2, "disagree": 0}, "on_each_pair's_order": {"agree": 1, "disagree": 0}, "mean_difference": -0.22, "mean_absolute_difference_as_percent_of_the_mean_size": 35.8, "mean_absolute_difference_in_changes_between_members_as_percent_of_their_mean_size": 57.1}, "ωB97M-V against r²SCAN+rVV10": {"on_each_member's_sign": {"agree": 2, "disagree": 0}, "on_each_pair's_order": {"agree": 1, "disagree": 0}, "mean_difference": 0.1, "mean_absolute_difference_as_percent_of_the_mean_size": 16.3, "mean_absolute_difference_in_changes_between_members_as_percent_of_their_mean_size": 28.6}, "CCSD(T) on a cluster against r²SCAN+rVV10": {"on_each_member's_sign": {"agree": 2, "disagree": 0}, "on_each_pair's_order": {"agree": 1, "disagree": 0}, "mean_difference": -0.01, "mean_absolute_difference_as_percent_of_the_mean_size": 1.6, "mean_absolute_difference_in_changes_between_members_as_percent_of_their_mean_size": 28.6}, "RPBE against r²SCAN+rVV10": {"on_each_member's_sign": {"agree": 2, "disagree": 0}, "on_each_pair's_order": {"agree": 1, "disagree": 0}, "mean_difference": -0.265, "mean_absolute_difference_as_percent_of_the_mean_size": 43.1, "mean_absolute_difference_in_changes_between_members_as_percent_of_their_mean_size": 100.0}}}]}